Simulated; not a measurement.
{"material": "amorphous In₅₁Zn₂₂Sn₁₈Hf₉ oxide", "nominal_atomic_percent": {"Hf": 3.56, "In": 20.2, "O": 60.4, "Sn": 7.13, "Zn": 8.71}, "how_its_cells_were_made": "The learned potential PET-MAD-S 1.6 cooled 6 melts of about 99 atoms (starting temperature 3000 to 3800 K) at 66 to 220 K/ps, with its pressure corrected to DFT's, to 45% of their starting temperature, and then to 300 K in a few ps. VASP, in r²SCAN+rVV10 without spin, then relaxed each glass's atoms and volume at 0 K. Springs kept the hot anions from pairing. So fast a quench leaves more disorder than a real glass has, and the composition may really crystallise or unmix.", "cell": "Number 6 of 6. One cell's values scatter about the glass's.", "atoms_in_the_cell": {"Hf": 3, "In": 20, "O": 59, "Sn": 7, "Zn": 9}, "structure": {"method": "A learned potential's quench, last relaxed in r²SCAN+rVV10 by our DFT code.", "cubic_cell_side_angstrom": 10.734, "positions_angstrom": {"Hf": [[3.54, 0.48, 2.08], [2.47, 5.91, 4.12], [2.92, 1.42, 6.61]], "In": [[9.12, 0.42, 5.18], [6.82, 0.11, 8.74], [7.02, 8.31, 5.62], [0.33, 0.82, 2.77], [1.25, 8.94, 5.02], [7.33, 8.57, 0.72], [9.57, 8.7, 7.82], [9.29, 3.45, 2.15], [0.8, 4.34, 6.9], [4.66, 5.84, 1.32], [7.18, 6.55, 8.34], [2.12, 10.27, 9.58], [1.8, 7.14, 9.23], [2.09, 3.47, 1.64], [6.73, 0.95, 2.19], [4.55, 8.41, 3.6], [4.69, 8.36, 10.12], [6.9, 3.71, 10.71], [4.99, 3.46, 3.75], [4.03, 5.19, 8.72]], "O": [[8.57, 1.98, 6.52], [6.42, 7.13, 10.15], [4.06, 3.25, 7.88], [8.63, 4.83, 3.79], [6.8, 2.03, 4.1], [4.87, 4.23, 10.51], [5.06, 9.37, 5.58], [0.67, 7.57, 3.31], [5.96, 1.97, 9.6], [5.97, 9.98, 10.48], [0.8, 5.43, 5.07], [4.83, 2.03, 2.07], [7.28, 4.39, 8.72], [7.79, 2.36, 1.22], [8.59, 1.22, 9.28], [9.6, 2.09, 3.88], [7.44, 9.05, 7.62], [10.11, 10.56, 6.93], [5.79, 7.71, 1.92], [5.16, 6.5, 7.58], [5.94, 1.05, 7.05], [1.1, 2.26, 6.69], [0.62, 8.8, 9.06], [2.36, 10.33, 6.19], [0.92, 7.04, 0.46], [10.45, 10.06, 4.03], [8.92, 4.7, 0.42], [2.56, 9.71, 3.2], [3.3, 8.67, 8.58], [4.13, 1.73, 4.99], [2.05, 5.55, 7.99], [0.43, 0.82, 9.46], [10.54, 7.84, 6.14], [2.34, 3.56, 10.31], [3.11, 9.32, 0.6], [3.21, 7.1, 2.5], [0.43, 4.51, 2.25], [7.43, 10.17, 4.7], [8.33, 10.36, 1.69], [6.37, 3.96, 5.8], [9.37, 6.73, 8.89], [10.47, 1.92, 1.04], [8.49, 7.53, 4.06], [6.16, 4.77, 2.35], [10.48, 3.44, 8.66], [7.92, 6.63, 6.42], [2.93, 7.59, 5.2], [2.13, 1.75, 2.83], [9.48, 4.53, 6.35], [3.57, 6.56, 10.32], [5.79, 6.95, 4.52], [0.38, 9.97, 1.24], [3.73, 4.76, 5.12], [9.03, 7.51, 1.41], [3.41, 4.59, 2.64], [8.83, 9.36, 9.94], [3.02, 1.09, 0.26], [5.24, 10.42, 3.08], [3.29, 0.86, 8.47]], "Sn": [[5.75, 0.51, 5.13], [1.74, 8.37, 1.79], [9.57, 0.26, 0.11], [10.05, 1.59, 7.87], [9.59, 6.27, 5.24], [8.19, 3.41, 5.17], [4.01, 2.35, 9.77]], "Zn": [[5.31, 5.64, 5.87], [3.68, 8.69, 6.73], [9.58, 8.65, 2.9], [10.22, 5.95, 1.42], [0.7, 2.65, 10.16], [6.15, 3.0, 7.59], [7.11, 6.29, 3.15], [9.21, 4.78, 9.2], [9.98, 7.84, 10.42]]}}, "density": {"method": "The volume that VASP's r²SCAN+rVV10 gave after the learned potential's quench.", "known_error": "It was 4% from the measured density (root mean square) in 45 oxide glasses and dense films.", "g_per_cm3": 6.98}, "thermal_conductivity": {"method": "Calculated by the harmonic theory of Allen and Feldman, in r²SCAN+rVV10 without spin, by our plane-wave PAW DFT code. That relaxed the cell's atoms again at its volume, to 0.003 eV/Å, and found its force constants by perturbation theory, at 500 eV and Γ. They were interpolated to 4×4×4 wavevectors, with the long-ranged forces of the Born charges. A mode's diffusivity sums its couplings to the others by the heat flux, and we gave that sum's delta function a Gaussian's standard deviation of 1 meV, which is four spacings of the lower half of the modes. The modes have Bose–Einstein statistics, and the structure is frozen at every temperature. Anharmonicity, the long free paths of sound waves, any electrons' heat and a film's interfaces are left out.", "known_error": "It usually reads low, and it failed its check on films. For about 55 bulk oxide glasses at room temperature, it gave a median 0.8 of the measured value, and 0.65 to 1.1 for eight in ten. About a quarter of those were measured as diffusivities, which we multiplied by our own heat capacities. For 19 oxide and nitride films the median was 0.8 too, but that range was 0.5 to 1.6, and it predicted the changes between one laboratory's films no better than assuming none. In–Zn and In–Ga–Zn oxides read 0.45 to 0.75, and no oxide of Hf or Zr could be checked. Other temperatures are nearly unchecked, and the cold values can be much lower still, as Si₃N₄'s was at 100 K.", "at_300_k_w_per_m_k": 0.821, "along_x_y_and_z_at_300_k_w_per_m_k": [0.817, 0.87, 0.776], "by_temperature_w_per_m_k": {"100 K": 0.456, "150 K": 0.601, "200 K": 0.702, "250 K": 0.772, "300 K": 0.821, "400 K": 0.879, "500 K": 0.91, "600 K": 0.929}}, "dielectric_response": {"method": "Perturbation theory in r²SCAN+rVV10 by our DFT code, on a shifted 2×2×2 mesh, with the ions' part from the harmonic modes at Γ. One soft mode can dominate that part in a cell.", "known_error": "These weren't themselves checked against measurements. In 356 oxide cells both constants were a median 2% above those of a method in VASP, whose static constant erred by about 25% against measured oxides. That one was 1.6 to 1.8 times too high for five of nine films with much La or Zr, and only 0.4 to 0.6 of the four highest measured constants, those of Nb₂O₅, SrTa₂O₆, LaLuO₃ and a bismuth borate.", "electronic_dielectric_constant": 4.4, "static_dielectric_constant": 17.5, "mean_born_charges_e": {"Hf": 4.69, "In": 3.29, "O": -2.17, "Sn": 4.07, "Zn": 2.19}}, "notes_on_the_results": {"remarks": ["1 of the 6 melts showed Bragg peaks at first, and ended amorphous only when cooled again, faster."]}, "run_times": ["r²SCAN+rVV10 relaxation, perturbation theory with a field and Allen–Feldman sums in our DFT code (98 atoms): 503 s on 16 vCPUs (AMD EPYC)."]}